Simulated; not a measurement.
{"property": "binding energies and charge levels of a defect pair", "host": "zinc-blende GaAs", "formula": "GaAs", "space_group": "F-43m", "defect": "Si on a site of As next to an interstitial Li", "symbol": "Si_As–Li_i", "method": "The defects' values and the gaps are calculated by DFT, and not measured. The main ones are the hybrid HSE06's, with r²SCAN's beside them where those were obtained. The program is the DFT code, a plane-wave PAW code, at 420 eV, with one mean-value k-point in each supercell. In every functional the cell is held at r²SCAN's lattice, and the host's sites and the distances between them are r²SCAN's. At each charge r²SCAN relaxed many starts in the small cell (sites, bonds made or broken, spins and random moves), and the best of those in the main cell. HSE06 then relaxed the best few at the charges that might be stable, with further starts where a carrier might settle on one atom. In the main cell the lowest states' energies add r²SCAN's change from that k-point to a 2×2×2 mesh. Charged cells have Kumagai and Oba's correction (Phys. Rev. B 89, 195205), by our own code, with the static permittivity. Band edges are the perfect crystal's in the same functional, a hybrid's from a coarse mesh plus r²SCAN's change to a fine one, and they aren't shifted to the measured gap. As a check of the size, r²SCAN's lowest structures were relaxed again in the large cell. There is no spin–orbit coupling, dispersion term or vibrational energy. Each run's spin is collinear and fixed. Open shells with no net spin were tried only on dangling bonds in a covalent crystal, or where some moments had turned over by themselves. Holes on separate anions were mostly tried only with parallel spins, so their net spin is undecided.", "known_error": "Against 60 measured levels of pairs, most of them in Si and none a deep one in an oxide, this method's HSE06 missed by 0.09 eV on average and by at most 0.42, so close levels or spins may be in the wrong order, and 14 of the 60 came out metastable or at or beyond a band's edge. Against 18 measured binding energies HSE06 missed by 0.21 eV on average and by at most 0.74, nearly always binding too strongly. Other functionals' values weren't checked against measurements. Levels in wide-gap oxides and nitrides are probably less sure, since they move with the share of exact exchange. The large cell moved about 95% of r²SCAN's levels and bindings by 0.09 eV or less, though it tends to move a layered host's further. Searching 61 defects again, with three times the random moves, found a lower state in HSE06 for 5 of them, by 0.2 to 0.5 eV, and at 7 of 183 stable charges.", "definitions": "The two parts are nearest neighbours of their kinds of site, and an interstitial lies beside its partner or on an atom beside it. A binding energy is the separate parts' energy less the pair's, so it's positive where they attract. At a fixed charge the parts share it in the cheapest way that their counted states allow, which may leave a hole (h⁺) or an electron (e⁻) to the crystal. At a given Fermi level each has its own stable charge, and electrons come and go at that level. A neutral defect is the lowest of its neutral state and its charged ones with their carriers given to the crystal, at the band's edge or self-trapped. Each charge has the lowest sites, shape and spin that were found for it, so a level may join states on unlike sites. Levels are thermodynamic. Stable charges, structures and unlabelled values are HSE06's. A level at or just beyond an edge is of a localised state, and may lie inside the real gap, above all where HSE06's is too narrow. Another functional's values are for the same charges, from its own valence band, and may lie outside its own gap. They're left out where no such state was obtained in it, or its lowest isn't counted. A state isn't counted if a carrier has over 30% of its weight spread on the far half of the atoms, so shallow, hydrogen-like levels are missing, and such a donor or acceptor shows as charged across the gap. Nor is one in which the host breaks down at an extreme charge, by joining its anions with more holes than the parts bring or by further atoms leaving their sites, though most that have a milder charge's shape do count, as do most pairs with v_O at +2. Such states weren't searched in full. A state's energy is its cell's less the perfect cell's, with its electrons exchanged at the valence band's top and no reservoir for its atoms. Its nearest atoms are in Å from its middle. An atom's moment is the spin in its share of the cell, which can be a neighbour's dangling bond's. A small v is a vacancy.", "notes_with_values_in_HSE06_unless_they_name_another_method": [], "band_gap_eV": {"HSE06": 1.35, "r2SCAN": 0.96}, "binding_energies": {"at_fixed_charge": [{"reaction": "Si_As(-1) + Li_i(+1) → Si_As–Li_i(0)", "binding_eV": {"HSE06": 0.4, "r2SCAN": 0.38, "r2SCAN_in_the_large_cell": 0.37}}], "by_fermi_level_in_HSE06": [{"fermi_level": "the valence band's top", "reaction": "Si_As(-1) + Li_i(+1) → Si_As–Li_i(0)", "binding_eV": {"HSE06": 0.4}}, {"fermi_level": "mid-gap", "reaction": "Si_As(-1) + Li_i(+1) → Si_As–Li_i(0)", "binding_eV": {"HSE06": 0.4}}, {"fermi_level": "the conduction band's bottom", "reaction": "Si_As(-1) + Li_i(+1) → Si_As–Li_i(0)", "binding_eV": {"HSE06": 0.4}}], "between_neutral_defects_in_HSE06": {"binding_eV": {"HSE06": 1.74}, "with_their_carriers_in_the_crystal": ["Si_As(-1)", "Li_i(+1)"]}}, "stable_charges_in_HSE06": [0], "charge_transition_levels": [], "parts_alone": {"Si_As": {"stable_charges_in_HSE06": [-1], "charge_transition_levels": []}, "Li_i": {"stable_charges_in_HSE06": [1], "charge_transition_levels": []}}, "states": [{"method": "HSE06, with r²SCAN's change to the finer mesh in its energy", "charge": 0, "stable_for_fermi_levels_eV": [0.0, 1.35], "net_spin_μB": 0, "structure": "One Si lies on a 4-fold site of As, with 4 Ga at 2.38 to 2.42 Å and 1 Li at 2.46 Å. One Li lies between the sites, with 1 Si at 2.46 Å, 3 As at 2.51 to 2.52 Å and 6 Ga at 2.80 to 2.91 Å. Those two atoms are 2.46 Å apart.", "energy_eV": {"HSE06": 4016.747}, "of_which_Kumagai_Oba_correction_eV": 0, "nearest_atoms": ["Si -0.71 0.71 0.71", "Li 0.71 -0.71 -0.71", "Ga -2.08 2.08 2.09", "Ga -2.09 -0.70 -0.69", "Ga 0.70 2.09 -0.69", "Ga 0.69 -0.69 2.09", "As -0.70 -2.18 -2.18", "As 2.18 0.70 -2.18", "As 2.18 -2.18 0.71", "Ga 0.75 -0.75 -3.61", "Ga 3.62 -0.75 -0.74", "Ga 0.75 -3.62 -0.74"], "next_state_found": {"method": "HSE06, with r²SCAN's change to the finer mesh in its energy", "higher_by_eV": {"HSE06": 0.16}, "net_spin_μB": 0, "structure": "One Si lies on a 4-fold site of As, with 4 Ga at 2.38 to 2.41 Å and 1 Li at 2.78 Å. One Li lies between the sites, with 4 Ga at 2.54 to 2.60 Å, 1 Si at 2.78 Å and 5 As at 2.82 to 2.87 Å. Those two atoms are 2.78 Å apart."}}], "search": {"charges_tried": [-2, -1, 0, 1, 2], "r2SCAN_relaxations_in_the_small_cell": 255, "r2SCAN_relaxations_in_the_main_cell": 11, "HSE06_relaxations": 2}, "host_crystal": {"lattice": "relaxed in r²SCAN", "primitive_cell_Å": ["2.8335 -2.8335 0.0000", "-2.8335 0.0000 -2.8333", "2.8335 2.8335 0.0000"], "atoms_Å": ["Ga 0.0000 0.0000 0.0000", "As 1.4167 -1.4167 -1.4167"], "static_permittivity_in_r2SCAN_xx_yy_zz": [13.6, 13.6, 13.6], "supercells": {"small": {"atoms": 64, "nearest_image_Å": 11.3}, "main": {"atoms": 216, "nearest_image_Å": 17.0, "matrix": [[3, 6, 3], [3, 0, 3], [3, 0, -3]], "k_point": [0.23, -0.23, -0.25]}, "large": {"atoms": 440, "nearest_image_Å": 23.7}}}, "run_times": ["search of many r²SCAN relaxations, four at a time, in the small cell, 9 runs (64 to 65 atoms): 625 to 2,371 s each on 16 vCPUs (AMD EPYC).", "r²SCAN relaxation, in the main cell: 72 s on 32 vCPUs (AMD EPYC).", "r²SCAN relaxation, in the main cell, 11 runs: 6 to 18 s each on one H100.", "HSE06 band edges, in the primitive cell (2 atoms): 15 s on 32 vCPUs (AMD EPYC).", "r²SCAN band edges, in the primitive cell, 2 runs (2 atoms): 6 to 25 s each on 32 vCPUs (AMD EPYC).", "HSE06 relaxation, in the main cell, 3 runs: 16 to 19 s each on one H100.", "r²SCAN single point, in the main cell on 2×2×2 k-points: 273 s on 32 vCPUs (AMD EPYC).", "r²SCAN single point, in the main cell on 2×2×2 k-points, 5 runs: 10 to 11 s each on one H100.", "r²SCAN single point, in the main cell, 2 runs: 6 s each on one H100.", "r²SCAN relaxation, in the large cell, 2 runs: 14 to 17 s each on one H100."]}